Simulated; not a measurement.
{"title": "P in place of N, by its depth in H-covered GaN(0001)-2×2 with N adatoms", "sort": "surface segregation", "process": "epitaxy on GaN from the vapour, or its doping, pretreatment or contamination", "equation": "P (deep) + N (shallow) → P (shallow) + N (deep)", "surface": "H-covered GaN(0001)-2×2 with N adatoms: the face that ends in Ga, with one adatom over a hollow and one rest atom in each 2×2 unit. Each dangling bond bears H.", "series": [{"series": "surface segregation, as the dopant changes (its sublattice: anion sites; crystal: GaN; face: (0001)-2×2 with N adatoms; cover: H)", "what_changes": "the dopant", "here": "P"}, {"series": "surface segregation, as the face changes (dopant: P; its sublattice: anion sites; crystal: GaN; cover: H)", "what_changes": "the face", "here": "(0001)-2×2 with N adatoms"}, {"series": "surface segregation, as the crystal changes (dopant: P; its sublattice: anion sites; face: (0001)-2×2 with N adatoms; cover: H)", "what_changes": "the crystal", "here": "GaN"}], "method": {"slab": "The slab has 10 atomic layers, and was built at the bulk's r²SCAN+rVV10 lattice constants. Its lowest two layers are held, as is the underside's ending of H on three dangling bonds in four and BF₃ on the fourth. The top's reconstruction and cover were chosen, and weren't tested against others. The dopant was relaxed from the lattice's sites. No other form, such as an interstitial, was searched for. For this record DFT relaxed all but the 45 held atoms of the slab's 150 (Ga₆₀B₃PN₆₂H₁₅F₉), in a periodic cell of 11.01 by 11.01 Å at 120° (1.05 nm²) that is 27.5 Å high.", "dft": "Plane-wave PAW DFT in our DFT code, with a cutoff of 570 eV (around which the plane waves fade out), a 2×2 mesh of k-points shifted from Γ by 0.5 and 0.5 of a step, Gaussian smearing of 0.02 eV and a dipole correction. Structures were converged on r²SCAN+rVV10's own forces, to 0.03 eV/Å unless a doubt says otherwise, by our optimiser, in which a learned potential only chooses the next point. Each energy is then a single point with a search for lower electronic states, magnetic ones included. The values in HSE06-D3(BJ), rev-vdW-DF2, RPBE and ωB97M-V are such single points on r²SCAN+rVV10's structures, and not those methods' own minima or saddles. RPBE has no dispersion term, so can put a state that dispersion binds, as it does a large adsorbed molecule, far too high.", "search": "Each slab was relaxed by DFT from the built lattice, with no search for rebuilt forms, so a lower form may exist."}, "known_errors": ["This sort of step missed our check against measurements. Against 6 measured segregation enthalpies on Si(001) and Ge(001), r²SCAN+rVV10 was off by 0.29 eV on average (53% of their mean size), and too low in 4. On the same structures the error was 0.30 eV (53%) in HSE06-D3(BJ), 0.26 eV (47%) in rev-vdW-DF2, 0.28 eV (51%) in RPBE. Of 9 differences over 0.3 eV between those cases, r²SCAN+rVV10 had the right sign in 8, and was off by 0.39 eV (72%) on average. The references are all one laboratory's, from growth that may not have reached equilibrium, and no compound was checked.", "On our structures, mostly of non-metals, VASP's single points repeated 133 of r²SCAN+rVV10's barriers to 0.008 eV on average (1% of their mean size), and 159 reaction energies to 0.012 eV (1%). A finer k-mesh moved such values by under 0.01 eV on average (under 1%), and by 0.17 eV at most.", "Segregation energies can depend more on the k-mesh than that average, where the dopant gives a carrier. A dopant can also give its carrier to the surface's own states, and its energy then needn't have levelled off by the deep reference's layer.", "Energies are electronic ones, extrapolated to no smearing, with no zero-point, thermal or entropy terms and no spin–orbit coupling. They hold for this slab and coverage, and the slab's size wasn't varied for this case."], "values": [{"quantity": "segregation energy to an adatom's place", "definition": "The neutral slab's energy with the P atom there, less that with it in the sixth atomic layer, so it's negative where the shallower site is favoured. There is one P atom to 105 Å² of the face, so neither state is the dilute bulk's. Where a layer has several such sites, the lowest counts. In a covered site the P atom starts bonded to that site's H.", "eV": {"r²SCAN+rVV10": -2.34, "HSE06-D3(BJ)": -2.2, "rev-vdW-DF2": -2.23, "RPBE": -2.28, "ωB97M-V": -2.46}, "agreement": "The slab's 4 methods with dispersion agree on the sign, and span 0.26 eV, or 11% of r²SCAN+rVV10's value. RPBE, without dispersion, has the same sign as r²SCAN+rVV10."}, {"quantity": "segregation energy to the second atomic layer", "definition": "As for the value before, at this site.", "eV": {"r²SCAN+rVV10": -3.17, "HSE06-D3(BJ)": -3.19, "rev-vdW-DF2": -2.78, "RPBE": -2.71, "ωB97M-V": -3.31}, "agreement": "The slab's 4 methods with dispersion agree on the sign, and span 0.53 eV, or 17% of r²SCAN+rVV10's value. RPBE, without dispersion, has the same sign as r²SCAN+rVV10."}, {"quantity": "segregation energy to the fourth atomic layer", "definition": "As for the value before, at this site.", "eV": {"r²SCAN+rVV10": -0.25, "HSE06-D3(BJ)": -0.25, "rev-vdW-DF2": -0.23, "RPBE": -0.22, "ωB97M-V": -0.26}, "agreement": "The slab's 4 methods with dispersion agree on the sign, and span 0.03 eV, or 12% of r²SCAN+rVV10's value. RPBE, without dispersion, has the same sign as r²SCAN+rVV10."}], "states": {"about": "All of these are r²SCAN+rVV10's, unless a key names another method. An atom's number is its place in the cell, and a bonded neighbour is any atom within about 1.3 times the sum of the covalent radii, which at a saddle can be a mere contact. A slab's gap and edges are those of the whole thin slab at its k-points, surface states and underside included, so they aren't the material's own. Those points omit Γ, so they can overstate even the slab's gap, and serve only to compare states. The dipole is the whole cell's, and is positive where its positive end is on top.", "each": [{"state": "P in an adatom's place", "formula": "Ga₆₀B₃PN₆₂H₁₅F₉", "forms_relaxed_by_dft": 1, "bonded_neighbours_Å": {"P143": "H149 1.41, Ga10 2.44, Ga7 2.44, Ga6 2.44"}, "bader_charges_e": {"P143": -0.18}, "gap_eV": {"r²SCAN+rVV10": 2.8, "HSE06-D3(BJ)": 3.62}, "band_edges_from_the_vacuum_eV": {"r²SCAN+rVV10": {"highest_filled": -5.71, "lowest_empty": -2.91}, "HSE06-D3(BJ)": {"highest_filled": -6.17, "lowest_empty": -2.55}}, "dipole_e_Å": 1.44, "positions_Å": "Ga6 3.64 3.23 19.06; Ga7 0.98 4.77 19.06; Ga10 3.64 6.30 19.06; P143 2.75 4.77 20.74; H149 2.75 4.77 22.15"}, {"state": "P in the second atomic layer", "formula": "Ga₆₀B₃PN₆₂H₁₅F₉", "forms_relaxed_by_dft": 2, "bonded_neighbours_Å": {"P16": "Ga1 2.27, Ga6 2.27, Ga4 2.27, Ga28 2.56"}, "bader_charges_e": {"P16": -0.96}, "gap_eV": {"r²SCAN+rVV10": 2.87, "HSE06-D3(BJ)": 3.7}, "band_edges_from_the_vacuum_eV": {"r²SCAN+rVV10": {"highest_filled": -5.42, "lowest_empty": -2.55}, "HSE06-D3(BJ)": {"highest_filled": -5.88, "lowest_empty": -2.18}}, "dipole_e_Å": 1.55, "positions_Å": "Ga1 3.45 -0.37 19.21; Ga4 6.85 1.59 19.21; Ga6 3.45 3.55 19.21; P16 4.59 1.59 19.04; Ga28 4.59 1.59 16.48"}, {"state": "P in the fourth atomic layer", "formula": "Ga₆₀B₃PN₆₂H₁₅F₉", "forms_relaxed_by_dft": 2, "bonded_neighbours_Å": {"P42": "Ga32 2.20, Ga29 2.20, Ga28 2.21, Ga54 2.22"}, "bader_charges_e": {"P42": -1.1}, "gap_eV": {"r²SCAN+rVV10": 2.44, "HSE06-D3(BJ)": 3.22}, "band_edges_from_the_vacuum_eV": {"r²SCAN+rVV10": {"highest_filled": -5.26, "lowest_empty": -2.81}, "HSE06-D3(BJ)": {"highest_filled": -5.67, "lowest_empty": -2.45}}, "dipole_e_Å": 1.56, "positions_Å": "Ga28 4.71 1.38 16.70; Ga29 1.59 3.16 16.50; Ga32 4.73 4.97 16.50; P42 3.69 3.15 15.84; Ga54 3.67 3.17 13.61"}, {"state": "P in the sixth atomic layer", "formula": "Ga₆₀B₃PN₆₂H₁₅F₉", "forms_relaxed_by_dft": 2, "bonded_neighbours_Å": {"P65": "Ga77 2.19, Ga51 2.20, Ga54 2.20, Ga55 2.20"}, "bader_charges_e": {"P65": -1.11}, "gap_eV": {"r²SCAN+rVV10": 2.53, "HSE06-D3(BJ)": 3.31}, "band_edges_from_the_vacuum_eV": {"r²SCAN+rVV10": {"highest_filled": -5.34, "lowest_empty": -2.81}, "HSE06-D3(BJ)": {"highest_filled": -5.75, "lowest_empty": -2.44}}, "dipole_e_Å": 1.56, "positions_Å": "Ga51 0.80 1.38 13.90; Ga54 3.92 3.16 13.97; Ga55 0.78 4.98 13.96; P65 1.85 3.20 13.24; Ga77 1.83 3.18 11.04"}]}, "run_times": ["r²SCAN+rVV10 relaxation in our DFT code, with the learned potential PET-MAD choosing the steps, 7 runs (150 atoms): 156 to 491 s each on 16 vCPUs (AMD EPYC, Intel Xeon).", "r²SCAN+rVV10 single point in our DFT code, with a search for lower electronic states, 7 runs (150 atoms): 225 to 362 s each on 16 vCPUs (AMD EPYC, AMD EPYC 9755, Intel Xeon).", "rev-vdW-DF2 single point in our DFT code, with a search for lower electronic states, 4 runs (150 atoms): 127 to 345 s each on 16 vCPUs (AMD EPYC, Intel Xeon).", "RPBE single point in our DFT code, with a search for lower electronic states, 4 runs (150 atoms): 101 to 236 s each on 16 vCPUs (AMD EPYC, Intel Xeon).", "HSE06-D3(BJ) single point in our DFT code, with a search for lower electronic states, 4 runs (150 atoms): 1,142 to 4,448 s each on 16 vCPUs (AMD EPYC, Intel Xeon).", "a run of our DFT code that needed more memory, 4 runs (150 atoms): 1,748 to 2,653 s each on 16 vCPUs (AMD EPYC, Intel Xeon).", "ωB97M-V single point in our DFT code, with a search for lower electronic states, 4 runs (150 atoms): 72 to 80 s each on one H100."]}